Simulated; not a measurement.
{"formula": "KNaB12H12", "space_group": "P1", "property": "Bader charges", "method": {"name": "r²SCAN, with Bader's analysis of the density", "program": "our DFT code", "known_error": "In our tests on over 100 crystals, our DFT code's and VASP's mean charges of an element differed by 0.01 e in the median, and by about 0.3 e at most, in perchlorates, where our DFT code's match a calculation with all the electrons."}, "notes": ["Sites are numbered by element in the order of the structure's list, and are given only where an element's atoms differ by 0.05 e or more.", "A Bader charge is not an oxidation state: in a salt it's usually smaller, and in an alloy it also counts how the atoms share the space.", "Our own script averages the atoms' charges, and gives any maximum of the density on a bond between two like atoms of a non-metal or metalloid to those atoms.", "The remaining notes are on the crystal's structure and ground state.", "The gap in r²SCAN is typically 20 to 30% too narrow, by our tests."], "caution": "The crystal's structure or ground state is in some doubt; see the notes after the results.", "values": {"mean_charges_e": {"K": 0.89, "Na": 0.9, "B": 0.5, "H": -0.65}, "charges_of_unlike_sites_e": {"B1": 0.49, "B2": 0.49, "B3": 0.55, "B4": 0.54, "B5": 0.48, "B6": 0.53, "B7": 0.48, "B8": 0.45, "B9": 0.55, "B10": 0.49, "B11": 0.53, "B12": 0.48, "B13": 0.52, "B14": 0.5, "B15": 0.48, "B16": 0.56, "B17": 0.46, "B18": 0.49, "B19": 0.5, "B20": 0.54, "B21": 0.56, "B22": 0.49, "B23": 0.48, "B24": 0.45}, "mean_basin_volumes_Å3": {"K": 22.4, "Na": 10.0, "B": 6.7, "H": 11.7}}, "structure": {"cell": {"a": 7.023, "b": 7.057, "c": 11.754, "alpha": 88.26, "beta": 87.23, "gamma": 64.14}, "sites": [["K", "1a", 0.012, 0.0078, -0.0119], ["K", "1a", -0.1105, 0.8923, 0.4697], ["Na", "1a", 0.2668, 0.2159, 0.6867], ["Na", "1a", 0.5696, 0.5852, 0.1997], ["B", "1a", 0.0279, 0.4014, 0.2831], ["B", "1a", 0.0887, 0.1393, 0.2457], ["B", "1a", 0.1642, 0.2993, 0.1514], ["B", "1a", 0.1197, 0.1988, 0.3871], ["B", "1a", 0.2417, 0.4562, 0.2351], ["B", "1a", 0.2149, 0.3941, 0.3809], ["B", "1a", 0.4251, 0.7616, 0.6997], ["B", "1a", 0.3419, 0.0319, 0.1757], ["B", "1a", 0.4198, 0.6091, 0.8224], ["B", "1a", 0.3148, 0.9691, 0.3214], ["B", "1a", 0.4383, 0.2267, 0.1688], ["B", "1a", 0.4911, 0.8204, 0.8343], ["B", "1a", 0.528, 0.4846, 0.6893], ["B", "1a", 0.3913, 0.1273, 0.4045], ["B", "1a", 0.4676, 0.286, 0.3111], ["B", "1a", 0.6645, 0.6188, 0.6192], ["B", "1a", 0.6419, 0.8255, 0.7098], ["B", "1a", 0.5301, 0.0237, 0.2734], ["B", "1a", 0.6352, 0.5782, 0.9066], ["B", "1a", 0.6572, 0.3708, 0.8175], ["B", "1a", 0.7708, 0.7129, 0.8378], ["B", "1a", 0.807, 0.3775, 0.6927], ["B", "1a", 0.8774, 0.5892, 0.7048], ["B", "1a", 0.8735, 0.4362, 0.8263], ["H", "1a", -0.0458, 0.0867, 0.2231], ["H", "1a", 0.0836, 0.361, 0.0621], ["H", "1a", 0.0363, 0.3229, 0.8696], ["H", "1a", 0.0064, 0.1948, 0.4647], ["H", "1a", 0.2651, 0.8772, 0.6543], ["H", "1a", 0.2123, 0.6301, 0.2042], ["H", "1a", 0.2586, 0.6148, 0.8637], ["H", "1a", 0.1761, 0.5169, 0.4559], ["H", "1a", 0.3818, 0.9806, 0.8835], ["H", "1a", 0.445, 0.4058, 0.633], ["H", "1a", 0.388, 0.9042, 0.1017], ["H", "1a", 0.3409, 0.7971, 0.3534], ["H", "1a", 0.5509, 0.2367, 0.0913], ["H", "1a", 0.6745, 0.6324, 0.5178], ["H", "1a", 0.639, 0.9874, 0.6734], ["H", "1a", 0.4691, 0.0676, 0.4946], ["H", "1a", 0.6616, 0.2097, 0.855], ["H", "1a", 0.6283, 0.5607, 0.0081], ["H", "1a", 0.6027, 0.335, 0.3373], ["H", "1a", 0.7084, 0.8897, 0.268], ["H", "1a", 0.857, 0.7921, 0.8903], ["H", "1a", 0.9199, 0.218, 0.6447], ["H", "1a", 0.8519, 0.5382, 0.2908], ["H", "1a", 1.0393, 0.5847, 0.6642]], "relaxed_in": "r²SCAN", "starting_structure": "a calculated one from the Open Quantum Materials Database"}, "ground_state": {"method": "r²SCAN", "program": "our DFT code", "energy_above_hull_meV_per_atom": 8, "magnetic_order": "none"}, "notes_on_the_results": {"notes": ["The basins leave out 3% of the cell, where the density is under 0.001 electrons per bohr³.", "The remaining notes are on the crystal's structure and ground state.", "The crystal's relaxation moved far from the starting structure."]}, "run_times": {"this_property": ["Our DFT code, r²SCAN single point with Bader charges (52 atoms, 80 k-points): 32 s on 16 vCPUs (Intel Xeon)."]}}